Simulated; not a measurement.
{"defect": "a vacancy of O", "passivant": "H", "place": "1.0 Å into the amorphous SiO₂ from interface 1, the upper (001) face of Si under SiO₂", "stack": "HfO₂/SiO₂ on Si(001) (model 2)", "series": ["H at the O vacancy of amorphous SiO₂ in a stack of HfO₂/SiO₂ on Si(001) (model 2), by its depth at interface 1, the upper (001) face of Si under SiO₂"], "model": "The clean cell has 289 atoms and is 10.9 × 10.9 Å in the plane. It repeats 16 Å of Si, 6 Å of amorphous SiO₂, 11 Å of amorphous HfO₂ and 6 Å of amorphous SiO₂, with no vacuum. The cell is a periodic stack of 16 Å of Si(001), at its own r²SCAN lattice in the plane, and 11 Å of amorphous HfO₂, of about 9.3 g/cm³, with 6 Å of amorphous SiO₂ between them on each side. The channel's two faces have 24 Si–O and 4 Si–H bonds, and 2 Si–Si between their own atoms. The film has just enough oxygen to close every shell. The learned potentials NEP89 and PET-MAD melted the film and cooled it over about 160 ps, with restraints that kept the faces' chosen bonds, the layers and a small dipole, and kept it from crystallising. It was chosen from several such quenches for a clean gap and a weak field in the channel, in r²SCAN. r²SCAN made and undid 48 defects in it, to let it settle, and relaxed its atoms and its period. A real interface has many local structures, and this is only one model. The disorder of so small a cell leaves a built-in field of about 0.6 V/nm in the film, in HSE06, which shifts its levels with depth.", "method": "Plane-wave PAW DFT in our DFT code, with waves that fade out about a cutoff of 510 eV and end at 561, the one k-point (¼, ¼, ¼) and 0.01 eV of Gaussian smearing. The meta-GGA r²SCAN and the screened hybrid HSE06 each relaxed all the atoms, at a fixed lattice. The learned potential PET-MAD, which knows no charge, relaxed 48 starts of the bare defect and 48 with the passivant, and proposed their forms. Rough neutral single points, and then the relaxed states' orbitals, suggested which charges could be stable with the Fermi level between about -1.6 and 2.7 eV on HSE06's scale below. No charge past ±4 was tried, nor past ±2 in a cell that differs from the clean one only by an O atom or an added H. r²SCAN relaxed the likeliest forms, and any that were built by rule, with the charge +2, +1, 0, −1 or −2 when bare and +3, +1, 0 or −1 with the passivant. In each charge that the bare defect or the passivated one held, it also relaxed any new form among the lowest two that another learned potential found from those forms and 32 or more distortions. For the bare and the passivated defect that search had two rounds, whose starts and forms are counted together, repeats included. The second had more and other distortions, and handed up to twice as many forms to r²SCAN. HSE06 relaxed the lowest of them, and further starts. Each charge's lowest state was then solved again with a free spin and a search for lower electronic states. A charge counts only if it stays at the defect, and its periodic images are removed by this study's own solution of Komsa and Pasquarello's model for layered dielectrics. The single points are only of the charges that HSE06 holds. So small a cell can't show a shallow level. A layer's band edges are calculated apart, in the same functional on a k-mesh, and lined up by the potential at its inner atoms. They are the bulk material's, and lack a thin layer's confinement, though a monolayer's are those of the lone sheet. A crystal's have r²SCAN's shift from spin–orbit coupling, which nothing else has, and a glass's lie in the tails of its bands. No energy has vibrations or temperature.", "known_errors": "Against 10 measured activation energies of H₂'s reaction with dangling bonds and of the H's loss, with zero-point terms, HSE06 was 0.35 eV off on average (16% of their size). That missed our marks, but beat predicting no change between like cases. The others' mean misses were: HISS 0.36 eV (17%), r²SCAN 0.39 eV (18%). At the Si and Ge of a channel, its barriers counted from H₂ in the gas were on average 0.33 eV too low (21%), and its energies to free an H atom 0.48 eV too high (18%). Some of the measured barriers count from H₂ dissolved in the oxide, which could move that first error by 0.1 eV (6%) either way. Those are all in Si, SiGe, SiC or SiO₂, and no other material's, passivant's or step's energy was checked. r²SCAN's anharmonic X–H stretches were on average 2.6% from 12 measured ones, some of them on free surfaces. That failed our check, as it did no better between like cases than predicting no change. Against 10 measured levels of dangling bonds at Si and SiC under SiO₂, HSE06 was 0.58 eV off on average (28% of the gap). That failed our check, as it did no better between like cases than predicting no change. On Si its +1/0 levels were on average 0.31 eV too low (28%), and its 0/−1 levels 0.13 eV too high (12%). On SiC those of a C adatom over a second-layer C, which may not be the measured centre, were 2.01 eV too high (62%). Against 46 measured levels of main-group defects in bulk crystals, placed in the middle of such stacks' channels, HSE06 gave a value for 43, and was 0.13 eV off on average (7% of the gap). That missed our marks, but beat predicting no change between like cases. Against 24 measured levels of transition metals placed likewise, HSE06 was 0.18 eV off on average (13% of the gap). That passed our check. Against 9 measured levels in insulators, which are less surely assigned, HSE06 gave a value for 7, and was 0.54 eV off on average (8% of the insulator's calculated gap), mostly too low. That missed our marks, but beat predicting no change between like cases. Against 36 measured valence offsets at insulators, HSE06 was 0.73 eV off on average (36% of their size), mostly too low. That missed our marks, but beat predicting no change between like cases. HSE06's isotropic hyperfine couplings were a median of 22% from 9 measured ones. That missed our marks, but beat predicting no change between like cases. This stack's HSE06 barrier for holes from Si into amorphous SiO₂, as a mean over its interfaces, is 0.63 eV (14%) under the median of 4 laboratories' measurements. This stack's HSE06 barrier for holes from amorphous HfO₂ into amorphous SiO₂, as a mean over its interfaces, is 0.32 eV (32%) under the median of 2 laboratories' measurements. This stack's HSE06 barrier for electrons from the valence edge of Si into amorphous SiO₂, as a mean over its interfaces, is 0.60 eV (14%) under the median of 2 laboratories' measurements. A 4×4 k-mesh moved r²SCAN's formation energies of seven defects by up to 0.03 eV (about 1%) in a stack on Si that is 12 Å wide, and a Si vacancy's by 0.18 eV (about 5%) in one of 11 Å. The search for forms had one round unless the method says two, and it can miss a lower one, above all in a glass. After one round, a harder search put some charge over 0.1 eV lower in r²SCAN in 18 of 70 random defects, by 0.55 eV on average (19% of those formation energies) and up to 1.3. After two, a third round did so in 8 of 50 others, by 0.47 eV on average (23% of those formation energies) and up to 1.0. A state with fewer than two unpaired electrons had our DFT code's light search for lower electronic states, and its standard one lowered none of 180 such states. In 139 defects, VASP's r²SCAN levels on the same structures differed by 0.02 eV on average (0.8% of the first layer's HSE06 gap). In 73 cases drawn at random, a wider search from another seed found a passivated form over 0.1 eV lower in r²SCAN for 21, by up to 3.44 eV (74% of its binding energy). In 69 cases, VASP's r²SCAN binding energy on the same structures differed by 0.03 eV on average (0.5%).", "notes": ["The lone interstitial: In HSE06's charge +1 it brings the new bonds O171–Hf250 and O245–H290. In HSE06's charge −1 it brings the new bond Si218–H290.", "At a level outside the gap of Si, one of the two charges would in time give its carrier to those bands. It stays at the defect here, since this thin cell's gap is wider or its own atoms hold it.", "Bare: The defect may have further levels in its own layer's wider gap, since a charge whose orbital lies in the bands of Si can't be kept on it here.", "With the passivant: The defect may have further levels in its own layer's wider gap, since a charge whose orbital lies in the bands of Si can't be kept on it here."], "conventions": "Edges, levels and orbitals count from each functional's own valence edge of Si, where that layer comes nearest to the bare defect, though a lone interstitial inside that layer counts from the edge at its own place. A built-in field makes that edge vary with depth, which moves any energy that changes the charge. A binding energy is what it takes to remove the passivant, and a reaction energy is negative where passivation gives energy off. An energy at an edge or at mid-gap has the Fermi level there in Si, and each defect in its lowest held charge. Atoms keep their numbers in the clean stack, added ones follow those, and z runs across the layers. Each near atom is at its periodic image nearest the defect, so a bond may cross the cell's edge. An IAO charge is an atom's charge in our DFT code's intrinsic atomic orbitals.", "band_edges_eV": {"HSE06": {"Si": {"valence": 0.0, "conduction": 1.13}, "amorphous SiO₂": {"valence": -3.94, "conduction": 3.53}, "amorphous HfO₂": {"valence": -3.32, "conduction": 2.24}}, "HISS": {"Si": {"valence": 0.0, "conduction": 1.41}, "amorphous SiO₂": {"valence": -4.45, "conduction": 4.09}, "amorphous HfO₂": {"valence": -3.77, "conduction": 2.59}}, "TASK": {"Si": {"valence": 0.0, "conduction": 1.0}, "amorphous SiO₂": {"valence": -3.71, "conduction": 4.79}, "amorphous HfO₂": {"valence": -3.05, "conduction": 2.27}}, "r²SCAN": {"Si": {"valence": 0.0, "conduction": 0.76}, "amorphous SiO₂": {"valence": -3.33, "conduction": 3.03}, "amorphous HfO₂": {"valence": -2.78, "conduction": 1.67}}, "G₀W₀ from HSE06, in the bulk crystal, on HSE06's scale, with no like correction to the defect's levels": {"known_error": "G₀W₀'s edges aren't shown to be better than the hybrids'. It has no vertex terms or vibrations, its gap of Si is 1.41 eV, or 26% over the 1.12 measured at room temperature, and a start from r²SCAN made seven crystals' gaps 6 to 15% narrower.", "Si": {"valence": -0.55, "conduction": 0.86}}}, "binding_energy_eV": {"against a free H atom": {"with both in charge +1": {"HSE06": 4.45, "HISS": 4.57}, "with both in charge 0": {"HSE06": 2.15, "HISS": 2.29, "r²SCAN": 2.3}, "at the valence edge": {"HSE06": 2.59, "HISS": 2.82, "r²SCAN": 2.45}, "at mid-gap": {"HSE06": 2.15, "HISS": 2.29, "r²SCAN": 2.3}, "at the conduction edge": {"HSE06": 2.15, "HISS": 2.29, "r²SCAN": 2.3}}, "against interstitial H, as found at one place 2.7 Å into the amorphous SiO₂": {"at the valence edge, where HSE06 gives that the charge +1": {"HSE06": -0.27, "r²SCAN": -0.13}, "at mid-gap, where HSE06 gives that the charge +1": {"HSE06": -0.15, "r²SCAN": 0.07}, "at the conduction edge, where HSE06 gives that the charge −1": {"HSE06": -0.41, "r²SCAN": -0.31}}}, "reaction_energy_at_mid-gap_eV": {"exchanging atoms with H₂ molecules": {"HSE06": 0.11, "HISS": -0.03, "r²SCAN": 0.04}}, "effect on the gap of Si": {"bare, it is neutral across the gap; with the passivant, it has a deep level in the gap": ["HSE06", "HISS", "TASK", "r²SCAN"]}, "lowest_held_charges_as_the_Fermi_level_rises_through_that_gap": {"bare": {"HSE06": ["0"], "HISS": ["0"], "TASK": ["0"], "r²SCAN": ["0"]}, "passivated": {"HSE06": ["+1", "0"], "HISS": ["+1", "0"], "TASK": ["+1", "0"], "r²SCAN": ["+1", "0"]}}, "charge_transition_levels_eV": {"bare": {"+2/+1, which are never the lowest together in HSE06": {"HSE06": 0.22, "HISS": 0.27, "TASK": -0.03}, "+2/0": {"HSE06": -0.82, "HISS": -0.74, "TASK": -0.94, "r²SCAN": -1.03}, "+1/0, which are never the lowest together in HSE06": {"HSE06": -1.87, "HISS": -1.74, "TASK": -1.85}}, "passivated": {"+1/0": {"HSE06": 0.44, "HISS": 0.53, "TASK": 0.21, "r²SCAN": 0.16}, "0/−1": {"HSE06": 1.29, "HISS": 1.64, "TASK": 1.21, "r²SCAN": 1.02}}}, "agreement_of_the_functionals": {"spread_of_the_binding_energy_at_mid-gap": "0.15 eV, or 7% of HSE06's binding energy", "all_give_the_reaction_with_the_elements_one_sign": false}, "bare_at_mid-gap_in_HSE06": [{"charge": "0", "net_spin_moment_mu_B": 0, "atoms": [{"atom": "Si196", "bonds_angstrom": {"O101": 1.629, "O229": 1.648, "O136": 1.662, "Si93": 2.544}, "bond_angles_degrees": [96.8, 98.8, 103.2, 111.9, 119.7, 126.9], "iao_charge": 1.44, "iao_charge_in_the_clean_stack": 1.82}, {"atom": "Si93", "bonds_angstrom": {"O98": 1.659, "Si82": 2.369, "Si87": 2.489, "Si196": 2.544}, "bond_angles_degrees": [95.7, 98.5, 100.8, 107.3, 112.3, 140.6], "iao_charge": 0.47, "iao_charge_in_the_clean_stack": 1.07}], "distances_across_the_defect_angstrom": {"Si196–Si93": 2.54}, "new_bonds_angstrom": {"Si93–Si196": 2.54}, "largest_move_of_a_host_atom_angstrom": {"within 5 Å": 0.32, "beyond": 0.26}, "included_correction_for_periodic_images_eV": 0.0}], "passivated_in_HSE06": [{"charge": "+1", "net_spin_moment_mu_B": 0, "atoms": [{"atom": "H290", "bonds_angstrom": {"Si196": 1.544}, "iao_charge": -0.22}, {"atom": "Si196", "bonds_angstrom": {"H290": 1.544, "O101": 1.61, "O229": 1.622, "O136": 1.625}, "bond_angles_degrees": [101.6, 102.2, 102.4, 109.5, 117.4, 124.7], "iao_charge": 1.65, "iao_charge_in_the_clean_stack": 1.82}, {"atom": "Si93", "bonds_angstrom": {"O98": 1.618, "Si82": 2.316, "Si87": 2.358}, "bond_angles_degrees": [111.1, 115.3, 118.2], "iao_charge": 0.82, "iao_charge_in_the_clean_stack": 1.07}], "distances_across_the_defect_angstrom": {"Si196–Si93": 3.52}, "new_bonds_angstrom": {"Si196–H290": 1.54}, "largest_move_of_a_host_atom_angstrom": {"within 5 Å": 0.3, "beyond": 0.1}, "localised_orbitals": [{"eV": 0.74, "spin": "both", "filling": 0.0, "share_on_the_near_atoms": 0.68, "largest_shares": {"Si93": 0.33, "H290": 0.11, "Si87": 0.07, "Si82": 0.05}}], "included_correction_for_periodic_images_eV": -0.05}, {"charge": "0", "net_spin_moment_mu_B": 1, "atoms": [{"atom": "H290", "bonds_angstrom": {"Si196": 1.465}, "iao_charge": -0.2}, {"atom": "Si196", "bonds_angstrom": {"H290": 1.465, "O101": 1.619, "O229": 1.643, "O136": 1.648}, "bond_angles_degrees": [104.1, 105.9, 107.2, 108.0, 110.0, 121.3], "iao_charge": 1.58, "iao_charge_in_the_clean_stack": 1.82}, {"atom": "Si93", "bonds_angstrom": {"O98": 1.664, "Si87": 2.329, "Si82": 2.337}, "bond_angles_degrees": [109.4, 110.9, 111.9], "iao_charge": 0.5, "iao_charge_in_the_clean_stack": 1.07}], "distances_across_the_defect_angstrom": {"Si196–Si93": 3.56}, "new_bonds_angstrom": {"Si196–H290": 1.47}, "largest_move_of_a_host_atom_angstrom": {"within 5 Å": 0.38, "beyond": 0.17}, "hirshfeld_spins": {"Si93": 0.51}, "hyperfine_couplings_MHz": [{"atom": "Si93", "isotope": "Si-29", "isotropic": -452.3, "principal_values": [-581.7, -389.2, -386.0]}, {"atom": "Si196", "isotope": "Si-29", "isotropic": -75.9, "principal_values": [-83.2, -72.3, -72.2]}, {"atom": "Si87", "isotope": "Si-29", "isotropic": -33.5, "principal_values": [-46.6, -27.7, -26.2]}, {"atom": "Si79", "isotope": "Si-29", "isotropic": -30.7, "principal_values": [-37.2, -28.2, -26.8]}], "localised_orbitals": [{"eV": 0.08, "spin": "up", "filling": 1.0, "share_on_the_near_atoms": 0.7, "largest_shares": {"Si93": 0.38, "Si87": 0.08, "H290": 0.07, "Si82": 0.06}}], "included_correction_for_periodic_images_eV": 0.0, "near_atoms_angstrom": {"H290": [-0.35, 0.02, 0.18], "Si196": [-0.29, 1.32, 0.86], "Si93": [0.43, -0.9, -1.82], "O229": [1.27, 1.56, 1.32], "O98": [-0.68, -2.03, -1.3], "O101": [-1.05, 2.36, -0.12], "O253": [-0.5, -1.16, 2.31], "O136": [-1.23, 1.29, 2.22], "O255": [2.81, -0.61, 1.23], "Si82": [-0.61, 0.79, -3.05], "Si146": [2.82, 1.03, 1.22], "Si270": [-1.14, 0.02, 3.18], "Si90": [-1.28, 2.66, -1.75], "O105": [3.32, 1.52, -0.24], "Si131": [0.01, -2.64, 2.71], "Si176": [2.83, -2.22, 1.35], "O165": [1.55, -2.75, 2.24], "O107": [2.86, -3.0, -0.08], "Si87": [2.09, -1.98, -3.06]}}, {"charge": "−1", "net_spin_moment_mu_B": 0, "atoms": [{"atom": "H290", "bonds_angstrom": {"Si196": 1.454}, "iao_charge": -0.17}, {"atom": "Si196", "bonds_angstrom": {"H290": 1.454, "O101": 1.616, "O229": 1.653, "O136": 1.669}, "bond_angles_degrees": [104.0, 104.7, 105.6, 106.5, 115.5, 119.0], "iao_charge": 1.53, "iao_charge_in_the_clean_stack": 1.82}, {"atom": "Si93", "bonds_angstrom": {"O98": 1.726, "Si87": 2.366, "Si82": 2.395}, "bond_angles_degrees": [100.2, 102.3, 102.5], "iao_charge": 0.16, "iao_charge_in_the_clean_stack": 1.07}, {"atom": "Hf148", "bonds_angstrom": {"O128": 1.964, "O230": 1.972, "O175": 2.034, "O143": 2.117, "O251": 2.23, "O219": 2.326}, "iao_charge": 1.58, "iao_charge_in_the_clean_stack": 1.58}, {"atom": "O278", "bonds_angstrom": {"Hf231": 1.905, "Hf190": 2.07}, "bond_angles_degrees": [108.9], "iao_charge": -0.73, "iao_charge_in_the_clean_stack": -0.74}], "distances_across_the_defect_angstrom": {"Si196–Si93": 3.29}, "new_bonds_angstrom": {"O173–Hf231": 2.53, "Si196–H290": 1.45}, "broken_bonds_angstrom": {"Hf148–O278": 2.89}, "largest_move_of_a_host_atom_angstrom": {"within 5 Å": 0.47, "beyond": 0.39}, "localised_orbitals": [{"eV": 0.83, "spin": "both", "filling": 1.0, "share_on_the_near_atoms": 0.66, "largest_shares": {"Si93": 0.4, "Si87": 0.1, "Si82": 0.07}}], "included_correction_for_periodic_images_eV": -0.07}], "hydrogen's_vibrations_in_r²SCAN": {"charge": "0", "stretches_with_only_that_bond's_atoms_moving_per_cm": [{"bond": "Si196–H290", "length_angstrom": 1.466, "with_H": {"harmonic": 2271, "anharmonic_fundamental": 2199}, "with_D": {"harmonic": 1634, "anharmonic_fundamental": 1596}}], "harmonic_modes_of_its_H_with_all_other_atoms_held_per_cm": [762, 908, 2237], "their_zero_point_energy_eV": {"H": 0.242, "D": 0.171}}, "higher_forms_with_the_passivant": {"charge +1": {"r²SCAN": [{"eV_higher": 0.33, "net_spin_moment_mu_B": 0, "new_bonds_angstrom": {"Si93–H290": 1.5, "O171–Hf250": 2.64}, "broken_bonds_angstrom": {"O179–Hf250": 2.99}}, {"eV_higher": 0.87, "net_spin_moment_mu_B": 0, "new_bonds_angstrom": {"Si93–Si196": 2.53, "O101–H290": 0.97}}, {"eV_higher": 0.96, "net_spin_moment_mu_B": 0, "new_bonds_angstrom": {"Si93–Si196": 2.56, "O98–H290": 0.98, "O171–Hf250": 2.56}}, {"eV_higher": 1.05, "net_spin_moment_mu_B": 0, "new_bonds_angstrom": {"Si93–Si196": 2.58, "O229–H290": 0.98}}, {"eV_higher": 1.22, "net_spin_moment_mu_B": 0, "new_bonds_angstrom": {"Si93–Si196": 2.52, "O136–H290": 0.97}}]}, "charge 0": {"r²SCAN": [{"eV_higher": 0.03, "net_spin_moment_mu_B": 1, "new_bonds_angstrom": {"Si93–H290": 1.48}}, {"eV_higher": 0.44, "net_spin_moment_mu_B": 1, "new_bonds_angstrom": {"Si93–H290": 1.48}}, {"eV_higher": 0.61, "net_spin_moment_mu_B": 1, "new_bonds_angstrom": {"Si93–H290": 1.49, "Si95–O101": 1.65}, "broken_bonds_angstrom": {"Si90–Si95": 3.17, "O101–Si196": 3.32}}]}, "charge −1": {"HSE06": [{"eV_higher": 0.12, "net_spin_moment_mu_B": 0, "new_bonds_angstrom": {"Si93–Si196": 2.38, "Si93–H290": 1.47, "O173–Hf231": 2.55}, "broken_bonds_angstrom": {"Si87–Si93": 3.16, "Hf148–O278": 2.86}}], "r²SCAN": [{"eV_higher": 0.14, "net_spin_moment_mu_B": 0, "new_bonds_angstrom": {"Si93–Si196": 2.39, "Si93–H290": 1.47}, "broken_bonds_angstrom": {"Si87–Si93": 3.21}}, {"eV_higher": 0.24, "net_spin_moment_mu_B": 0, "new_bonds_angstrom": {"Si196–H290": 1.46}}, {"eV_higher": 1.19, "net_spin_moment_mu_B": 0, "new_bonds_angstrom": {"Si93–Si196": 2.47, "O98–H290": 0.97, "Hf161–O186": 2.5}, "broken_bonds_angstrom": {"Si93–O98": 3.53, "Hf172–O207": 2.84}}]}}, "run_times": ["r²SCAN relaxation in our DFT code (289 atoms): 183 s on 16 vCPUs (AMD EPYC).", "search of the defect's forms with the learned potential PET-MAD, 6 runs (288 to 290 atoms): 221 to 848 s each on 16 vCPUs (AMD EPYC, Intel Xeon).", "r²SCAN single point with a search for lower states in our DFT code (289 atoms): 187 s on 32 vCPUs (AMD EPYC).", "r²SCAN rough single points on the proposed forms in our DFT code, 12 runs (288 to 290 atoms): 124 to 488 s each on 16 vCPUs (AMD EPYC, AMD EPYC 9755, Intel Xeon, Intel Xeon 6975P-C).", "r²SCAN relaxation in our DFT code, 66 runs (288 to 290 atoms): 15 to 49 s each on one H100.", "relaxations with a learned potential, and not DFT, 16 runs (288 to 290 atoms): 6 to 18 s each on one shared H100.", "r²SCAN single point with a search for lower states in our DFT code, 8 runs (288 to 290 atoms): 20 to 57 s each on one H100.", "HSE06 relaxation in our DFT code (289 atoms): 627 s on 32 vCPUs (AMD EPYC).", "HSE06 single point with a search for lower states in our DFT code (289 atoms): 73 s on one H200.", "HSE06 relaxation in our DFT code, 10 runs (288 to 290 atoms): 27 to 166 s each on one H100.", "HSE06 single point with a search for lower states in our DFT code, 9 runs (288 to 290 atoms): 66 to 88 s each on one H100.", "HISS single point with a search for lower states in our DFT code, 6 runs (288 to 289 atoms): 83 to 98 s each on one H100.", "HISS single point with a search for lower states in our DFT code (289 atoms): 122 s on one H200.", "TASK single point with a search for lower states in our DFT code, 6 runs (288 to 289 atoms): 20 to 36 s each on one H100.", "TASK single point with a search for lower states in our DFT code (289 atoms): 224 s on 32 vCPUs (AMD EPYC).", "r²SCAN displacements of hydrogen in our DFT code, which needed a larger machine: 6,275 s on 16 vCPUs (Intel Xeon Platinum 8259CL).", "r²SCAN displacements of hydrogen in our DFT code (289 atoms): 1,116 s on 32 vCPUs (Intel Xeon)."]}